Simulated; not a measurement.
{"formula": "Sr3P2F", "space_group": "C2/c", "property": "core-level shift in X-ray photoemission", "of": {"line": "P 2p", "reference": "CoP, in space group 62"}, "method": {"name": "r²SCAN without spin–orbit coupling, with a core electron taken out of one atom in a supercell of 72 atoms, and the valence electrons relaxed (ΔSCF). Our own script subtracts the reference crystal's result", "program": "VASP 6.6.1, with our DFT code and pydefect 0.10.1 for a charged supercell's images", "known_error": "Our only tests on halides were five lines of Cl, Br and I, whose shifts lay from 0.3 eV below rough measured ones to 1.7 above them, and in oxides with a gap most shifts were about 1 eV too high."}, "notes": ["The hole leaves the supercell charged. The screening part includes a correction of +0.29 eV for its periodic images, with the electrons' permittivity of 5.5 to 6.2 that our DFT code gives in r²SCAN.", "Counted from the valence band's top, as the known error's measurements of such crystals are too, a shift tells as much of that top as of the atom's charge. Counted from the Fermi level, as most spectra are, the line would lie higher by up to that top's real distance from the conduction band. The top is r²SCAN's, whose error differs between kinds of state, so a small shift between two crystals with unlike tops may be the functional's.", "The sites of P are numbered as the structure lists them, and a value without a site is the mean over its atoms.", "A positive shift is a higher binding energy than the reference's. The initial-state part is from the level's depth in the ground state, and the screening part is positive where the hole is screened less well than in the reference. Satellites, vibrations and surfaces are left out.", "The level's depth is from the crystal's own cell, and the screening part from two runs of the supercell with the same settings, with the hole and without. There the hole's atom is a species of its own, and the others may have softer PAW files.", "The reference was calculated at its measured structure.", "The remaining notes are on the crystal's structure and ground state.", "The gap in r²SCAN+rVV10 is typically 20 to 30% too narrow, by our tests."], "values": {"binding_energy_from_the_valence_band_top_eV": 126.91, "binding_energy_shift_eV": -2.59, "initial_state_part_eV": -3.24, "screening_part_eV": 0.65, "binding_energy_from_the_valence_band_top_by_site_eV": {"P1": 127.51, "P2": 126.32}, "binding_energy_shift_by_site_eV": {"P1": -1.99, "P2": -3.18}, "initial_state_part_by_site_eV": {"P1": -2.68, "P2": -3.8}, "screening_part_by_site_eV": {"P1": 0.69, "P2": 0.62}, "counted_from": "the valence band's top", "reference_counted_from": "the Fermi level"}, "structure": {"cell": {"a": 6.181, "b": 14.346, "c": 14.397, "beta": 100.33}, "sites": [["Sr", "4e", 0, 0.0017, 0.25], ["Sr", "4e", 0, 0.6168, 0.25], ["Sr", "8f", 0.1758, 0.3135, 0.3734], ["Sr", "8f", 0.2411, 0.0862, 0.013], ["P", "8f", 0.1418, 0.192, 0.8146], ["P", "8f", 0.2372, 0.1069, 0.4251], ["F", "8f", 0.2071, 0.4943, 0.3402]], "relaxed_in": "r²SCAN+rVV10", "starting_structure": "a calculated one from the Alexandria database"}, "ground_state": {"method": "r²SCAN+rVV10", "program": "our DFT code", "energy_above_hull_meV_per_atom": 86, "magnetic_order": "none"}, "run_times": {"this_property": ["Our DFT code, r²SCAN DFPT permittivity and Born charges with their ground state (24 atoms, 30 k-points, further k-points of its own for the field's response): 84 s on 16 vCPUs (Intel Xeon).", "pydefect, image-charge correction: 2 s on 4 vCPUs (AMD EPYC).", "Its runs, timed or not, include those on its reference."]}}